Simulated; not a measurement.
{"formula": "YScO2S", "space_group": "P4mm", "property": "surface energy and band edges", "of": {"face": "(1 0 1)", "terminations": ["Y, with O at 0.69 Å beneath it as cut", "Sc, with O at 0.40 Å beneath it as cut"]}, "method": {"name": "r²SCAN on a slab", "program": "dft"}, "notes": ["The cut breaks 7.5 Y–S (3.02 Å), 3.8 Sc–O (2.05 Å), 3.8 Sc–S (2.50 Å) and 3.8 Y–O (2.29 Å) bonds per nm², for the two new faces together.", "The slab's two sides differ, so its energy and stress are their means, and any pair of numbers is in the order of the terminations.", "The slab is bare and stoichiometric. A learned potential (PET-OMat) chose its cut.", "The remaining notes are on the crystal's structure and ground state.", "The gap in r²SCAN is typically 20 to 30% too narrow, by our tests."], "caution": "Some of these results are doubtful; see the notes after them.", "values": {"mean_surface_energy_J_per_m2": null, "ionisation_energy_eV": null, "electron_affinity_eV": null}, "structure": {"cell": {"a": 3.82, "c": 5.832}, "sites": [["Y", "1a", 0, 0, 0], ["Sc", "1b", 0.5, 0.5, 0.3408], ["O", "2c", 0.5, 0, 0.2156], ["S", "1b", 0.5, 0.5, 0.7695]], "relaxed_in": "r²SCAN", "starting_structure": "a calculated one from the Open Quantum Materials Database", "slab": {"atoms": 35, "thickness_A": 22.4, "surface_cell": {"a": 3.82, "b": 6.97, "gamma": 90.0}}}, "ground_state": {"method": "r²SCAN", "program": "dft", "energy_above_hull_meV_per_atom": 38, "magnetic_order": "none"}, "notes_on_the_results": {"notes": ["As cut, the slab has an electric field inside, from a polar cut or from charge that passes between its sides, and it wasn't relaxed. Another termination of this face needn't have one. Such a field tilts a slab's levels, and makes its energy depend on its thickness. So its figures are unreliable, and none is given as a value."], "on_the_method": {"known_error": "None applies, since it gives no value."}}, "run_times": {"this_property": ["The learned potential PET-OMat, first guess at the structure, which DFT may not use (5 atoms): 10 s on 4 vCPUs (AMD EPYC).", "The learned potential PET-OMat, screening and relaxations of candidate slabs, 5 runs (at most 128 atoms): from 48 s (1 face) to 2.9 min (12 faces) on 16 vCPUs (AMD EPYC), summing to 6.4 min.", "r²SCAN single point, 15 runs: from 17 s (40 atoms, 18 k-points, cell with vacuum) to 3.3 min (70 atoms, 64 k-points, cell with vacuum) on 16 vCPUs, summing to 14 min.", "r²SCAN single point, 16 runs: from 7 s (5 atoms, 198 k-points) to 1.8 min (5 atoms, 2,700 k-points) on 4 vCPUs, summing to 9.8 min.", "r²SCAN relaxation in a fixed cell, 4 runs (10 k-points, cell with vacuum): from 21 s (40 atoms, 5 steps) to 48 s (60 atoms, 7 steps) on 16 vCPUs, summing to 2.4 min.", "r²SCAN single point with band energies, 2 runs (60 atoms, 12 k-points, bands at 21 k-points, cell with vacuum): 56 to 78 s each on 16 vCPUs (AMD EPYC).", "r²SCAN single point with band energies, 2 runs (5 atoms, bands at 1 k-point): 4 s (108 k-points) and 7 s (64 k-points) on 4 vCPUs.", "HSE06 single point with band energies (5 atoms, 64 k-points, bands at 1 k-point): 9 s on 16 vCPUs (AMD EPYC).", "HSE06 single point, 2 runs (40 atoms, 8 k-points, cell with vacuum): 86 s to 2.4 min each on 16 vCPUs.", "Together these used 8.4 vCPU-hours.", "These runs were for 8 cuts of its faces together."]}}